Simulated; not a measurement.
{"formula": "Ti5Pd4Cu", "space_group": "Pmmm", "property": "relaxed structure and formation energy", "method": {"name": "r²SCAN", "program": "dft", "known_error": "On alloys and other crystals with few anions or none in our tests, it missed measured formation enthalpies by 0.05 eV per atom and volumes by 1.5% on average. Its competing phases and elements may have used any of our builds. Put on one zero, their energies agreed within 0.13 meV per atom in nine of ten, but about one magnetic run in fifty ended in another state."}, "notes": ["A learned potential took the relaxation's first steps, and DFT finished it. No distortion of lower symmetry was looked for, except any that an order of spins or orbitals brings, so the crystal may be unstable against one.", "The hull is built from a list of measured and predicted phases of these elements, in the same method. Most of those were relaxed by a learned potential and then loosely by DFT, which in a few left the potential's cell as it was.", "In our tests the cohesive energies of 22 transition metals missed by 0.4 eV per atom on average, and a compound carries its elements' errors in proportion.", "The states at the Fermi level are averaged over about 0.1 eV.", "A label such as Ti1 counts that element's sites, in the structure's order.", "The formation energy is relative to ω-Ti (lower in r²SCAN than its usual form), fcc Pd (ferromagnetic in r²SCAN, unlike the real metal; the moments lower that metal by about 10 meV per Pd atom) and fcc Cu.", "Our list of phases has no other structure of this formula, so none was compared.", "r²SCAN can give a metal moments that are too large, or that the real one lacks, and can choose the wrong order."], "caution": "Some of these results are doubtful; see the notes after them.", "values": {"formation_energy_eV_per_atom": -0.449, "energy_above_hull_meV_per_atom": 49, "cohesive_energy_eV_per_atom": 4.82, "band_gap_eV": 0.0, "states_at_fermi_level_per_eV_per_atom": 0.78, "unenhanced_sommerfeld_coefficient_mJ_per_K2_per_mol_of_atoms": 1.85, "density_g_per_cm3": 7.98, "volume_Å3_per_atom": 15.17, "magnetic_order": "antiferromagnetic", "kind_of_order_is_decided_in_this_method": false, "net_moment_μB_per_formula_unit": 0.0, "dimensions_of_bonding": 3, "is_polar": false, "nearest_neighbours_Å": {"Ti–Ti": 2.62, "Ti–Cu": 2.72, "Pd–Cu": 2.73, "Ti–Pd": 2.77}, "neighbours": {"Ti1": "8 Pd at 2.77 Å and 4 Ti at 2.82 Å [cuboctahedron]", "Ti2": "8 Pd (4 at 2.77 and 4 at 2.78 Å) and 4 Ti (3 at 2.82 and 1 at 2.86 Å) [cuboctahedron]", "Ti3": "4 Ti (1 at 2.62, 2 at 2.82 and 1 at 2.86 Å), 4 Cu at 2.72 Å and 4 Pd at 2.78 Å [cuboctahedron]", "Pd1": "8 Ti at 2.77 Å and 4 Pd (2 at 2.82 and 2 at 2.84 Å) [cuboctahedron]", "Pd2": "1 Cu at 2.73 Å, 8 Ti at 2.78 Å and 3 Pd (2 at 2.82 and 1 at 2.84 Å) [cuboctahedron]", "Cu": "8 Ti at 2.72 Å, 2 Pd at 2.73 Å and 2 Cu at 2.82 Å [cuboctahedron]"}, "lowest_mixture_of_other_formulas": [{"formula": "Ti2Pd", "space_group": "I4/mmm", "share_of_atoms": 0.5, "formation_energy_eV_per_atom": -0.453, "structure_is_from": "the Materials Project"}, {"formula": "Ti2Pd3Cu", "space_group": "P4mm", "share_of_atoms": 0.4, "formation_energy_eV_per_atom": -0.566, "structure_is_by_analogy": true}, {"formula": "TiPdCu", "space_group": "Pnma", "share_of_atoms": 0.1, "formation_energy_eV_per_atom": -0.456, "structure_is_by_analogy": true}], "energy_above_that_mixture_meV_per_atom": 49}, "structure": {"cell": {"a": 2.823, "b": 3.844, "c": 13.976}, "sites": [["Ti", "1a", 0, 0, 0], ["Ti", "2q", 0, 0, 0.2019], ["Ti", "2q", 0, 0, 0.4064], ["Pd", "2t", 0.5, 0.5, 0.1015], ["Pd", "2t", 0.5, 0.5, 0.3048], ["Cu", "1h", 0.5, 0.5, 0.5]], "relaxed_in": "r²SCAN", "before_relaxation": {"source": "a calculated one from the Alexandria database", "space_group": "P4/mmm", "cell": {"a": 3.331, "c": 14.138}, "sites": [["Ti", "1a", 0, 0, 0], ["Ti", "2g", 0, 0, 0.203], ["Ti", "2g", 0, 0, 0.4053], ["Pd", "2h", 0.5, 0.5, 0.1013], ["Pd", "2h", 0.5, 0.5, 0.304], ["Cu", "1d", 0.5, 0.5, 0.5]]}}, "notes_on_the_results": {"notes": ["The crystal's relaxation began in space group P4/mmm with 10 atoms in the primitive cell, and didn't keep that symmetry.", "The magnetic order is undecided, since the lowest states are too close to rank with confidence."]}, "run_times": {"relaxation_and_ground_state": ["The learned potential PET-MAD, first guess at the structure, which DFT may not use (10 atoms): 23 s on 4 vCPUs (AMD EPYC).", "r²SCAN single point, 6 runs (10 atoms): from 11 s (256 k-points, light settings) to 54 s (576 k-points, spin-polarised) on 4 vCPUs (Intel Xeon), summing to 3.5 min.", "r²SCAN single point, 17 runs (20 atoms, spin-polarised): from 10 s (128 k-points, light settings) to 58 s (324 k-points) on 16 vCPUs, summing to 7.2 min.", "r²SCAN relaxation, 10 runs (spin-polarised): from 12 s (10 atoms, 256 k-points, 7 steps) to 85 s (20 atoms, 324 k-points, 4 steps) on 16 vCPUs, summing to 6.3 min.", "r²SCAN single point with band energies (20 atoms, 324 k-points, bands at 164 k-points, spin-polarised): 73 s on 16 vCPUs (Intel Xeon).", "Together these used 4.2 vCPU-hours."]}}